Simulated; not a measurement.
{"formula": "BaPd2PtGa4", "space_group": "R-3m", "property": "optical response and colour of a metal", "method": {"name": "r²SCAN", "program": "dft", "known_error": "In our tests on 21 metals, its reflectance near 633 nm missed the measured one by 4 percentage points in the median, but by 19 to 28 in copper, TiN and AuAl₂, and in an earlier test by 38 in VN."}, "notes": ["The spectrum is that of independent particles, without local fields or spin–orbit coupling. The free electrons' damping isn't calculated, but taken as 0.1 eV. The transitions between bands are smeared by 0.1 eV, and their lifetimes, which would smooth peaks and dips, are left out.", "A reflectance is a flat surface's at normal incidence, and the colour is that of its mirror reflection in daylight. They and ε are means over polarisations. The film is free-standing and has that mean ε, and the sunlight is AM1.5G. The sphere is far smaller than the wavelength, and a value for a range is a mean over photon energy. The dip is the lowest clear local minimum from 390 to 750 nm, and its place is only rough.", "The lowest plasmon is taken as the first energy at which ε₁ rises through zero with an ε₂ under 2, or under 5 if that zero is sharp. The strongest peak of energy loss can lie far higher. Over 8 eV ε₁ often grazes zero, so the plasmon can be many eV wide, and another zero could have counted. Its energy hasn't been tested against measurement."], "structure": {"cell": {"a": 4.3, "c": 29.509}, "sites": [["Ba", "3a", 0, 0, 0], ["Pd", "6c", 0, 0, 0.2273], ["Pt", "3b", 0, 0, 0.5], ["Ga", "6c", 0, 0, 0.1342], ["Ga", "6c", 0, 0, 0.4101]], "relaxed_in": "r²SCAN", "starting_structure": "a calculated one from the Alexandria database"}, "values": {"unscreened_plasma_energy_of_free_electrons_eV": 4.85, "least_unscreened_plasma_energy_over_polarisations_eV": 2.52, "polarisation_of_plasmon_and_onset": "across c", "lowest_plasmon_eV": 12.15, "interband_onset_eV": null, "reflectance_percent": {"450 nm": 35, "550 nm": 59, "633 nm": 64, "650 nm": 64}, "permittivity_at_633_nm": {"ε1": -7.0, "ε2": 15}, "dip_in_reflectance": {"wavelength_nm": 420, "reflectance_percent": 33}, "interband_ε2": {"0.5 eV": 35, "0.75 eV": 44, "1 eV": 32, "1.25 eV": 23, "1.5 eV": 18, "2 eV": 14, "3 eV": 7.9, "5 eV": 6.3}, "plasmonic_quality_−ε1/ε2_at_633_nm": 0.46, "colour_CIELAB": {"L*": 80, "a*": -1, "b*": 23, "C*": 23}, "sunlight_absorbed_by_an_opaque_piece_percent": 39, "daylight_through_a_10_nm_film_percent": 39, "width_of_hyperbolic_range_eV": 0.1, "absorption_of_a_small_sphere_in_water_um2_per_um3": {"400 to 700 nm": 26, "700 to 1350 nm": 4.9}, "mean_interband_ε2_from_800_to_2500_nm": 31}, "ground_state": {"method": "r²SCAN", "program": "dft", "energy_above_hull_meV_per_atom": 108, "magnetic_order": "none"}, "notes_on_the_results": {"notes": ["The free electrons' plasma energy is 4.85 eV (5.7 across c and 2.5 along c). The plasmon is given for light polarised across c, where the crystal conducts best. That polarisation's ε₁ first rises through zero at 2.72 eV, but with an ε₂ of 6.3 that is too damped to count as a plasmon. The lowest zero that is sharp, or has little loss, is the plasmon at 12.15 eV.", "Up to 8 eV, the mean ε₂ of the transitions between bands has local peaks of 45 at 0.7 eV and 9.5 at 3.6 eV. For light polarised across c, the ε₂ of the transitions between bands is already over 1 at 0.3 eV, the lowest energy that is looked at, so no onset is given. A clear window, in which it stays under 1 just above the plasmon, is looked for only where the plasmon lies under 5 eV.", "At 633 nm, depending on the polarisation, it reflects 67% across c and 58% along c, a contrast of 9 points.", "Between 0.5 and 5 eV, a small sphere of it in water absorbs with its most prominent peak at 2.52 eV, where its cross-section for each volume is 38 μm² per μm³ and ε is −2.5 + 6.2i for the polarisation that absorbs most. By 5 eV that cross-section has risen further, to 64. The sphere's plasmon needs ε₁ near −3.5 and a small ε₂.", "From 0.46 eV to 0.56 eV the crystal is hyperbolic: ε₁ is negative for one polarisation and positive for another, and in both larger in size than ε₂. The loss matters least at 0.50 eV, where ε is −91 + 68i across c and 24 + 21i along c. Its lower end is set by the positive ε₁, and just beyond it ε is 18 + 18i along c. Its upper end is set by the positive ε₁, and just beyond it ε is 27 + 28i along c."]}, "run_times": {"this_property": ["r²SCAN single point with independent-particle optics (8 atoms, 400 k-points, 126 bands, k·p interpolation between the k-points): 2.0 min on 4 vCPUs (Intel Xeon)."]}}